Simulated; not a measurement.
{"formula": "Pb2(VO)3(SeO3)5", "space_group": "Pnma", "property": "a calculation that gave no result", "of": "relaxed structure and ground state", "method": {"name": "vdW-DF3-opt2", "program": "VASP 6.6.1", "in_general": "The crystal is relaxed with density functional theory in VASP, a plane-wave PAW code, using vdW-DF3-opt2, a nonlocal van der Waals functional, with spin. DFT starts from a learned potential's guess (PET-MAD or PET-OMat) where that lies near the starting structure, and from the starting structure too where the guess goes far. A few collinear magnetic orders are tried wherever a moment survives, and the relaxation keeps the starting symmetry unless such an order lowers it. All this is at 0 K, for perfectly ordered crystals, without zero-point energy, spin–orbit coupling or a Hubbard U. VASP gives the energies, forces and stresses, and our own optimiser moves the atoms and the cell, with the stress corrected for the finite cutoff."}, "notes": ["Its times may leave out other runs that it had begun."], "structure": {"relaxed_in": null, "starting_structure": "a measured one from the Crystallography Open Database", "before_relaxation": {"space_group": "Pnma", "cell": {"a": 17.013, "b": 10.71, "c": 9.059}, "sites": [["Pb", "4c", 0.1918, 0.25, 0.1327], ["Pb", "4c", 0.2823, 0.25, 0.644], ["V", "4c", 0.4787, 0.25, 0.5202], ["V", "8d", 0.1573, 0.5075, 0.4729], ["Se", "4c", 0.0622, 0.25, 0.6052], ["Se", "8d", 0.0455, 0.0188, 0.1835], ["Se", "8d", 0.1869, 0.519, 0.8268], ["O", "4c", 0.0421, 0.25, 0.7823], ["O", "4c", 0.4294, 0.25, 0.3704], ["O", "8d", 0.058, 0.1164, 0.0352], ["O", "8d", 0.0869, 0.605, 0.4687], ["O", "8d", 0.0887, 0.6137, 0.1181], ["O", "8d", 0.1191, 0.0821, 0.2867], ["O", "8d", 0.1292, 0.1309, 0.6037], ["O", "8d", 0.2156, 0.5633, 0.6531], ["O", "8d", 0.2422, 0.6227, 0.9207], ["O", "8d", 0.2488, 0.6019, 0.3646]]}}, "notes_on_the_results": {"notes": ["It was stopped before it finished."]}, "run_times": {"this_calculation": ["The learned potential PET-OMat, first guess at the structure, which DFT may not use (112 atoms): 21 s on 4 vCPUs (AMD EPYC).", "VASP, vdW-DF3-opt2 single point (112 atoms, 4 k-points, spin-polarised, light settings): 34 min on 32 vCPUs (AMD EPYC).", "The learned potential PET-OMat, finite-difference Hessian to precondition DFT's relaxation (112 atoms): 33 s on 4 vCPUs (AMD EPYC).", "VASP, vdW-DF3-opt2 relaxation, unfinished (112 atoms, 8 k-points, spin-polarised): 10 h on 32 vCPUs (AMD EPYC).", "Together these used 338 vCPU-hours."]}}